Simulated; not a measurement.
{"formula": "BaMgPtAg", "space_group": "R3m", "property": "relaxed structure and formation energy", "method": {"name": "r²SCAN", "program": "our DFT code", "known_error": "On alloys and other crystals with few anions or none in our tests, it missed measured formation enthalpies by 0.05 eV per atom and volumes by 1.5% on average. Its competing phases and elements may have used any of our builds. Put on one zero, their energies agreed within 0.13 meV per atom in nine of ten, but about one magnetic run in fifty ended in another state."}, "notes": ["A learned potential took the relaxation's first steps, and DFT finished it. No distortion of lower symmetry was looked for, except any that an order of spins or orbitals brings, so the crystal may be unstable against one.", "The values with spin–orbit coupling rest on a further run, with no atom moved. All the others leave it out. In our tests on six compounds, our DFT code and VASP differed by 0.01 eV per atom on average in the coupling's effect on the formation energy.", "The hull is built from a list of measured and predicted phases of these elements, in the same method. Most of those were relaxed by a learned potential and then loosely by DFT, which in a few left the potential's cell as it was.", "In our tests the cohesive energies of 22 transition metals missed by 0.4 eV per atom on average, and a compound carries its elements' errors in proportion.", "The states at the Fermi level are averaged over about 0.1 eV.", "The formation energy is relative to bcc Ba, hcp Mg, fcc Pt and fcc Ag.", "Our list of phases has no other structure of this formula, so none was compared."], "structure": {"cell": {"a": 4.642, "c": 16.844}, "sites": [["Ba", "3a", 0, 0, 0], ["Mg", "3a", 0, 0, 0.4882], ["Pt", "3a", 0, 0, 0.8008], ["Ag", "3a", 0, 0, 0.198]], "relaxed_in": "r²SCAN", "before_relaxation": {"source": "a calculated one from the Alexandria database", "space_group": "R3m", "cell": {"a": 4.668, "c": 16.957}, "sites": [["Ba", "3a", 0, 0, 0], ["Mg", "3a", 0, 0, 0.487], ["Pt", "3a", 0, 0, 0.7987], ["Ag", "3a", 0, 0, 0.1997]]}}, "values": {"formation_energy_eV_per_atom": -0.565, "energy_above_hull_meV_per_atom": 62, "cohesive_energy_eV_per_atom": 3.64, "band_gap_eV": 0.0, "states_at_fermi_level_per_eV_per_atom": 0.31, "unenhanced_sommerfeld_coefficient_mJ_per_K2_per_mol_of_atoms": 0.72, "density_g_per_cm3": 7.36, "volume_Å3_per_atom": 26.19, "magnetic_order": "none", "formation_energy_with_spin_orbit_eV_per_atom": -0.537, "band_gap_with_spin_orbit_eV": 0.0, "states_at_fermi_level_with_spin_orbit_per_eV_per_atom": 0.33, "dimensions_of_bonding": 3, "is_polar": true, "nearest_neighbours_Å": {"Mg–Pt": 2.7, "Mg–Ag": 2.78, "Ba–Ag": 3.34}, "neighbours": {"Ba": "4 Ag (1 at 3.34 and 3 at 3.52 Å), 4 Pt (1 at 3.35 and 3 at 3.51 Å) and 6 Mg (3 at 3.74 and 3 at 4.03 Å)", "Mg": "3 Pt at 2.70 Å, 3 Ag at 2.78 Å and 6 Ba (3 at 3.74 and 3 at 4.03 Å) [distorted icosahedron]", "Pt": "3 Mg at 2.70 Å, 3 Ag at 2.89 Å and 4 Ba (1 at 3.35 and 3 at 3.51 Å)", "Ag": "3 Mg at 2.78 Å, 3 Pt at 2.89 Å and 4 Ba (1 at 3.34 and 3 at 3.52 Å)"}, "lowest_mixture_of_other_formulas": [{"formula": "BaMg2Pt2", "space_group": "I4/mmm", "share_of_atoms": 0.625, "formation_energy_eV_per_atom": -0.828, "structure_is_from": "OQMD"}, {"formula": "BaAg2", "space_group": "P6/mmm", "share_of_atoms": 0.375, "formation_energy_eV_per_atom": -0.291, "structure_is_from": "the Materials Project"}], "energy_above_that_mixture_meV_per_atom": 62}, "notes_on_the_results": {"notes": ["The BaAg₂ in the mixture lies 7 meV per atom below a measured form, which is in space group Imma (COD 2009180).", "No lower state came from starting with parallel spins."]}, "run_times": {"relaxation_and_ground_state": ["The learned potential PET-MAD, first guess at the structure, which DFT may not use (4 atoms): 12 s on 4 vCPUs (Intel Xeon).", "Our DFT code, r²SCAN single point, 4 runs (4 atoms): from 7 s (320 k-points, light settings) to 11 s (320 k-points, spin-polarised, light settings) on 4 vCPUs (AMD EPYC), summing to 37 s.", "Our DFT code, r²SCAN relaxation (4 atoms, 432 k-points, 5 steps): 16 s on 4 vCPUs (AMD EPYC).", "Our DFT code, r²SCAN relaxation (4 atoms, 1,960 k-points, 5 steps): 13 s on 16 vCPUs (AMD EPYC).", "Our DFT code, r²SCAN single point with band energies (4 atoms, 500 k-points, bands at 208 k-points): 16 s on 4 vCPUs (AMD EPYC).", "Our DFT code, r²SCAN single point with density of states (4 atoms, 1,600 k-points): 29 s on 4 vCPUs (AMD EPYC).", "Our DFT code, r²SCAN+SOC single point with density of states (4 atoms, 1,600 k-points): 31 s on 16 vCPUs (AMD EPYC).", "Together these used 19 vCPU-minutes."]}}